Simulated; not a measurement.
{"case": "P in place of Si at the interface of IrSi(001) on Si(111)", "method": "The results below are calculated by density functional theory, and not measured. Each follows the name of its functional. The learned potential PET-MAD relaxed 297 starting structures. From its lowest and displacements of the best, r²SCAN in our DFT code (PAW, 500 eV, Gaussian smearing of 0.1 eV) relaxed 32 to 0.02 eV/Å on a shifted 3×2 k-mesh, and gave the listed sites' values on 6×4. The slab has a dipole correction. Its two ends are held, at the distance that PET-MAD's relaxation or else the clean cell gave, unless r²SCAN's stress across it was over 0.3 GPa and so reset that. HSE06, also in our DFT code, ran on the whole cell at r²SCAN's structures. Its value is its difference from r²SCAN on 3×2, added to r²SCAN's. Taking that on 2×1 instead moves the energies and shifts that are given by up to 0.07 eV. For 4 of HSE06's sites our DFT code warned that a state with a gap or unpaired electrons might lie lower, which wasn't pursued. Band edges are the bulk crystal's in the same functional, placed in the cell by the potential at its atoms. For the lower density, only each region's lowest site, and any undistorted rival of a distorted one, were relaxed again by r²SCAN in a wider cell, with spin where they had it and values on 3×3. The meshes leave a change of under about 0.03 eV between the densities unresolved. A site has spin only where a moment is given. Nothing has spin–orbit coupling.", "check_against_measurements": "This method failed its check against measurements: r²SCAN missed 14 segregation and partition energies at silicides and germanides by 0.46 eV (root mean square), against 0.28 eV for guessing zero, though nearly all of those rest on one study each and about half weren't at equilibrium. Its shifts at the lowest site missed 22 measured changes in the effective barrier, mostly at unknown densities of dopant, by 0.26 eV, against 0.29 eV for guessing no change, and had the right sign for only 11 of the 15 that were 0.1 eV or more. No measurement tested the segregation energy from the semiconductor's interior, which site is lowest, the barriers themselves, or any value in HSE06 or at the lower density.", "numerical_checks": "In 24 cases at contacts, r²SCAN single points in VASP came within 0.08 eV of our DFT code's for one segregation energy each and any shift, and a finer k-mesh moved those by up to 0.04 eV. A longer search found no lower site for that energy but for a form of Se in Si that only a dense sheet can take. A slab thinner by a fifth moved four dopants' energies at one contact by up to 0.07 eV from the semiconductor's interior and 0.13 eV from the metal's.", "limits": "This is one ordered interface at 0 K, with one dopant atom in each cell. It has no steps, dislocations, vacancies, clusters or second phases, which can dominate a real sample, and nothing tests whether so much of the dopant would dissolve.", "interface": "Calculated figures here are r²SCAN's, unless another method is named. IrSi (MnP type, space group Pnma, with a = 5.54, b = 3.25 and c = 6.27 Å before straining) is laid with its (001) face on Si(111), and its [1 0 0] direction along the semiconductor's [1 −1 0]. The semiconductor has r²SCAN's own lattice, and the contact is strained to fit it, by +4.2% along that direction and +2.5% across it. That leaves it under a mean tension of 7.5 GPa, which a relaxed film lacks. That stress lowers a dopant's energy inside the contact by about 0.24 eV for each 5 Å³ that it adds, and does the opposite for one that shrinks the crystal. This orientation was picked because it fits a small cell, and needn't be the one in which a real film grows. Inside the contact, atoms have relaxed 0.06 Å (root mean square) off the strained crystal's sites. The Si ends in a plane of 6 Si. The next plane has 6 Si, and the one over it 4 Ir. At the interface, 2 Si lie off the contact's own sites, and are counted with it. The bonds from the semiconductor to the contact, up to 1.2 times the sum of the covalent radii, are 6 Si–Si of 2.30 to 2.48 Å. The slab has 29 Å of the semiconductor under 15 Å of the contact. The contact's far face is held on the strained crystal's sites, and is bare. Hydrogen closes every bond of the semiconductor's far face. The learned potential PET-MAD searched over where each crystal ends and how the two lie, with single atoms of Ir and Si added or removed, and r²SCAN relaxed 8 of its lowest structures. The lowest of those was taken. Short anneals with that potential then found no lower arrangement of the same atoms. The search may have missed a lower structure, and kept only abrupt ones, so any mixing or further reaction of the two crystals is left out. The structure wasn't compared with a measured one.", "definitions": "The segregation energy is that of the cell with P on the lowest site found at the interface, less that with it on the lowest found in one side's interior, both in place of Si. It is negative where the dopant prefers the interface, which reaches from about 4.6 Å under the boundary to 3.8 Å over it. The boundary is the height at which Si, below, meets IrSi. The energies in sites count from that lowest site at the interface. Every cell is neutral and has one dopant, so in an interior too the dopants form a sheet. Its carriers can pass to the other side, 1 to 2 nm away, so that reference isn't a bulk crystal's at a set Fermi level. The shift is the doped cell's barrier for electrons less the clean cell's, from the electrostatic potential at the deep atoms of each side, so that it includes any band bending in the first 1 to 2 nm. The barrier for holes changes by as much the other way. A barrier lies between the Fermi level and a band edge of bulk Si, and is negative where the Fermi level is in that band. P was also tried in place of Ir or as an interstitial, with DFT only where the potential put that near the lowest. Sites that replace different atoms are compared at the chemical potentials that the crystals Si and IrSi set.", "warnings": ["In r²SCAN the fit leaves IrSi under a mean tension of 7.5 GPa, which can move a misfitting dopant's energy there by tenths of an eV from a relaxed film's.", "Some of these results are doubtful; see the notes after them."], "dopant_density_in_1e14_per_cm2": 1.3, "segregation_energy_eV": {"from the interior of Si": {"r2SCAN": -0.66, "HSE06": -0.86}, "from the interior of IrSi": {"r2SCAN": -0.65, "HSE06": -0.65}}, "electron_barrier_shift_eV": {"r2SCAN": -0.49, "HSE06": -0.61}, "lowest_site_at_the_interface": {"relaxed_in": "r2SCAN", "place": "the first atomic layer of Si", "sort": "in place of Si", "height_over_the_boundary_A": -1.3, "neighbours": "4 Si at 2.27 to 2.35 Å", "replaces_atom": 126}, "partition_energy_eV": {"inside IrSi less inside Si": {"r2SCAN": -0.01, "HSE06": -0.21}}, "barriers_eV": {"r2SCAN": {"clean": {"for electrons": 0.61, "for holes": 0.17}, "doped": {"for electrons": 0.12, "for holes": 0.66}}, "HSE06": {"clean": {"for electrons": 0.87, "for holes": 0.28}, "doped": {"for electrons": 0.26, "for holes": 0.89}}}, "at_a_lower_density_in_r2SCAN": {"dopant_density_in_1e14_per_cm2": 0.65, "segregation_energy_eV": {"from the interior of Si": -0.65, "from the interior of IrSi": -0.79}, "electron_barrier_shift_eV": -0.25, "neighbours_at_the_interface": "4 Si at 2.27 to 2.35 Å"}, "sites": [{"relaxed_in": "r2SCAN", "place": "the interior of Si", "sort": "in place of Si", "height_over_the_boundary_A": -14.5, "neighbours": "4 Si at 2.34 to 2.35 Å", "replaces_atom": 52, "counts_as_the_interface": false, "energy_eV": {"r2SCAN": 0.66, "HSE06": 0.86}, "raises_the_upper_ends_levels_against_the_lowers_by_eV": {"r2SCAN": 0.66}}, {"relaxed_in": "r2SCAN", "place": "the sixth atomic layer of Si", "sort": "in place of Si", "height_over_the_boundary_A": -8.2, "neighbours": "4 Si at 2.34 to 2.35 Å", "replaces_atom": 83, "counts_as_the_interface": false, "energy_eV": {"r2SCAN": 0.55}, "raises_the_upper_ends_levels_against_the_lowers_by_eV": {"r2SCAN": 0.61}}, {"relaxed_in": "r2SCAN", "place": "the third atomic layer of Si", "sort": "in place of Si", "height_over_the_boundary_A": -4.4, "neighbours": "4 Si at 2.32 to 2.34 Å", "replaces_atom": 109, "counts_as_the_interface": true, "energy_eV": {"r2SCAN": 0.32, "HSE06": 0.39}, "electron_barrier_shift_eV": {"r2SCAN": -0.61, "HSE06": -0.87}}, {"relaxed_in": "r2SCAN", "place": "the second atomic layer of Si", "sort": "in place of Si", "height_over_the_boundary_A": -2.0, "neighbours": "4 Si at 2.30 to 2.35 Å", "replaces_atom": 115, "counts_as_the_interface": true, "energy_eV": {"r2SCAN": 0.11}, "electron_barrier_shift_eV": {"r2SCAN": -0.54}}, {"relaxed_in": "r2SCAN", "place": "the first atomic layer of Si", "sort": "in place of Si", "height_over_the_boundary_A": -1.3, "neighbours": "4 Si at 2.27 to 2.35 Å", "replaces_atom": 126, "counts_as_the_interface": true, "energy_eV": {"r2SCAN": 0.0, "HSE06": 0.0}, "electron_barrier_shift_eV": {"r2SCAN": -0.49, "HSE06": -0.61}}, {"relaxed_in": "r2SCAN", "place": "the first atomic layer of Si", "sort": "in place of Si", "height_over_the_boundary_A": -1.1, "neighbours": "4 Si at 2.32 to 2.38 Å", "replaces_atom": 111, "counts_as_the_interface": true, "energy_eV": {"r2SCAN": 0.0, "HSE06": 0.0}, "electron_barrier_shift_eV": {"r2SCAN": -0.5, "HSE06": -0.61}}, {"relaxed_in": "r2SCAN", "place": "the first atomic layer of IrSi", "sort": "in place of Si", "height_over_the_boundary_A": 1.2, "neighbours": "1 Si at 2.30 Å and 4 Ir at 2.31 to 2.58 Å", "replaces_atom": 112, "counts_as_the_interface": true, "energy_eV": {"r2SCAN": 0.12}, "electron_barrier_shift_eV": {"r2SCAN": -0.21}}, {"relaxed_in": "r2SCAN", "place": "the interior of IrSi", "sort": "in place of Si", "height_over_the_boundary_A": 9.5, "neighbours": "6 Ir at 2.30 to 2.73 Å", "replaces_atom": 170, "counts_as_the_interface": false, "energy_eV": {"r2SCAN": 0.65, "HSE06": 0.65}}, {"relaxed_in": "r2SCAN", "place": "the interior of IrSi", "sort": "in place of Si", "height_over_the_boundary_A": 10.2, "neighbours": "6 Ir at 2.34 to 2.74 Å", "replaces_atom": 181, "counts_as_the_interface": false, "energy_eV": {"r2SCAN": 0.68}}], "change_in_an_electrons_potential_energy": {"about": "In r²SCAN, with the dopant on that lowest site: the median over the other atoms in slices of 4 Å, against the deep atoms of Si.", "height_over_the_boundary_A": [-30, -27, -22, -17, -14, -10, -6, -2, 2, 6, 10, 14, 16], "eV": [0.0, 0.0, 0.0, 0.0, 0.0, 0.0, -0.02, 0.0, 0.37, 0.46, 0.49, 0.49, 0.49]}, "structures": {"about": "Cartesian positions in Å, both relaxed in r²SCAN. The doped one has the lowest site at the interface, and began from PET-MAD's relaxed structure. Atoms count from 1.", "cell": [[0.0, 6.6678, 0.0], [-11.5489, 0.0, 0.0], [0.0, 0.0, 61.0272]], "boundary_z": 38.2, "held_atoms": [1, 2, 8, 9, 15, 16, 22, 23, 29, 30, 36, 37, 43, 44, 45, 46, 47, 48, 172, 173, 174, 176, 184, 185, 186, 188, 196, 197, 198, 200, 208, 209, 210, 212], "clean": ["Si -1.924 3.335 7.995", "Si 0.001 4.446 8.755", "Si 0.000 4.447 11.109", "Si -9.624 5.558 11.896", "Si -9.624 5.558 14.252", "Si -7.699 0.001 15.038", "Si -7.700 0.001 17.395", "Si -3.849 0.001 7.995", "Si -1.924 1.112 8.755", "Si -1.925 1.113 11.109", "Si 0.000 2.224 11.896", "Si 0.000 2.224 14.252", "Si -9.624 3.335 15.038", "Si -9.624 3.335 17.395", "Si -9.623 3.335 7.995", "Si -7.699 4.446 8.755", "Si -7.699 4.447 11.109", "Si -5.774 5.558 11.896", "Si -5.774 5.558 14.252", "Si -3.850 0.001 15.038", "Si -3.850 0.001 17.395", "Si 0.001 0.001 7.995", "Si -9.623 1.112 8.755", "Si -9.624 1.113 11.109", "Si -7.699 2.224 11.896", "Si -7.699 2.224 14.252", "Si -5.775 3.335 15.038", "Si -5.775 3.335 17.395", "Si -5.774 3.335 7.995", "Si -3.849 4.446 8.755", "Si -3.849 4.447 11.109", "Si -1.925 5.558 11.896", "Si -1.925 5.558 14.252", "Si 0.000 0.001 15.038", "Si 0.000 0.001 17.395", "Si -7.699 0.001 7.995", "Si -5.774 1.112 8.755", "Si -5.774 1.113 11.109", "Si -3.849 2.224 11.896", "Si -3.850 2.224 14.252", "Si -1.925 3.335 15.038", "Si -1.925 3.335 17.395", "H -1.924 3.335 6.500", "H -3.849 0.001 6.500", "H -9.623 3.335 6.500", "H 0.001 0.001 6.500", "H -5.774 3.335 6.500", "H -7.699 0.001 6.500", "Si -5.775 1.112 18.181", "Si -5.775 1.112 20.538", "Si -3.850 2.224 21.323", "Si -3.851 2.224 23.681", "Si -1.925 3.335 24.466", "Si -1.925 3.335 26.823", "Si -11.549 4.443 27.615", "Si -11.549 4.441 29.976", "Si -9.627 5.569 30.750", "Si -7.700 4.446 18.181", "Si -7.700 4.446 20.538", "Si -5.775 5.557 21.324", "Si -5.776 5.556 23.681", "Si -3.851 0.001 24.464", "Si -3.851 0.002 26.820", "Si -1.928 1.113 27.609", "Si -1.930 1.113 29.966", "Si -0.004 2.212 30.761", "Si -1.925 1.112 18.181", "Si -1.926 1.112 20.538", "Si -0.001 2.223 21.324", "Si -0.001 2.223 23.681", "Si -9.626 3.335 24.465", "Si -9.626 3.336 26.821", "Si -7.703 4.447 27.609", "Si -7.705 4.448 29.965", "Si -5.777 5.543 30.760", "Si -3.850 4.446 18.180", "Si -3.850 4.446 20.537", "Si -1.925 5.557 21.323", "Si -1.926 5.557 23.680", "Si -0.002 6.667 24.469", "Si -0.002 6.667 26.827", "Si -9.626 1.114 27.605", "Si -9.627 1.117 29.960", "Si -7.698 2.224 30.744", "Si -9.625 1.112 18.180", "Si -9.625 1.112 20.537", "Si -7.700 2.223 21.323", "Si -7.701 2.224 23.680", "Si -5.776 3.333 24.468", "Si -5.777 3.332 26.827", "Si -3.852 4.447 27.603", "Si -3.852 4.448 29.958", "Si -1.927 5.557 30.745", "Si 0.000 4.446 18.181", "Si -0.001 4.446 20.538", "Si -9.625 5.558 21.323", "Si -9.625 5.558 23.681", "Si -7.700 0.001 24.466", "Si -7.700 0.002 26.824", "Si -5.775 1.108 27.615", "Si -5.774 1.105 29.975", "Si -3.853 2.233 30.750", "Si -9.629 5.579 33.107", "Si -7.685 0.007 33.892", "Si -7.662 6.654 36.250", "Si -5.736 1.033 37.173", "Si -5.412 0.447 39.555", "Si -0.007 2.202 33.123", "Si -9.629 3.351 33.838", "Si -9.608 3.365 36.173", "Si -7.720 4.453 37.061", "Si -7.918 4.777 39.385", "Si -5.779 5.531 33.122", "Si -3.859 0.016 33.844", "Si -3.844 0.030 36.182", "Si -1.957 1.116 37.068", "Si -2.164 1.447 39.392", "Si -7.698 2.222 33.098", "Si -5.789 3.303 33.950", "Si -5.797 3.283 36.339", "Si -3.853 4.473 36.898", "Si -4.037 4.718 39.190", "Si -1.929 5.555 33.099", "Si -0.020 6.640 33.941", "Si -0.030 6.625 36.326", "Si -9.622 1.132 36.865", "Si -9.767 1.362 39.150", "Si -3.856 2.242 33.107", "Si -1.917 3.341 33.898", "Si -1.899 3.321 36.259", "Si -11.508 4.373 37.139", "Si -11.206 3.798 39.502", "Ir -4.383 2.498 40.199", "Ir -1.655 0.769 43.072", "Ir -0.276 4.916 43.628", "Ir -3.317 6.498 40.685", "Si -4.026 1.502 42.420", "Si -0.818 5.834 41.278", "Si -2.625 5.762 44.570", "Si -2.230 1.685 45.384", "Ir -1.936 3.892 40.165", "Ir -10.415 2.385 43.218", "Ir -9.064 6.464 43.769", "Ir -0.138 1.642 40.605", "Si -1.167 3.133 42.313", "Si -9.514 0.835 41.706", "Si -11.348 0.666 44.611", "Si -10.945 3.343 45.379", "Ir -7.697 0.562 40.205", "Ir -4.613 5.745 43.263", "Ir -3.050 3.303 43.771", "Ir -5.942 4.979 40.670", "Si -7.007 6.430 42.429", "Si -3.733 4.217 41.720", "Si -5.603 4.017 44.558", "Si -5.153 6.675 45.429", "Ir -10.133 5.809 40.136", "Ir -7.547 3.992 43.086", "Ir -6.042 1.550 43.646", "Ir -9.079 3.134 40.632", "Si -9.853 4.748 42.307", "Si -6.581 2.449 41.340", "Si -8.441 2.323 44.581", "Si -8.056 4.924 45.387", "Ir -4.674 2.448 46.192", "Ir -1.724 0.760 49.293", "Ir -0.276 4.917 49.861", "Ir -3.158 -0.002 46.776", "Si -4.121 1.554 48.418", "Si -0.817 5.858 47.663", "Si -2.650 5.677 50.635", "Ir -4.642 2.445 52.315", "Ir -3.198 6.612 52.874", "Si -4.115 1.532 54.527", "Si -2.265 1.662 51.477", "Si -0.824 5.834 53.711", "Ir -1.668 4.176 46.210", "Ir -10.411 2.384 49.284", "Ir -8.948 6.551 49.834", "Ir -0.297 1.612 46.795", "Si -1.217 3.221 48.422", "Si -9.484 0.787 47.607", "Si -11.316 0.664 50.653", "Ir -1.754 4.112 52.315", "Ir -0.311 1.611 52.874", "Si -1.227 3.199 54.527", "Si -10.915 3.310 51.473", "Si -9.485 0.833 53.711", "Ir -7.531 0.753 46.193", "Ir -4.597 5.741 49.256", "Ir -3.159 3.249 49.819", "Ir -6.123 4.929 46.769", "Si -7.000 6.509 48.422", "Si -3.684 4.165 47.565", "Si -5.534 4.003 50.614", "Ir -7.529 0.778 52.315", "Ir -6.085 4.945 52.874", "Si -7.002 6.533 54.527", "Si -5.141 6.642 51.458", "Si -3.711 4.167 53.711", "Ir -10.461 5.722 46.224", "Ir -7.515 4.043 49.276", "Ir -6.069 1.550 49.823", "Ir -9.005 3.225 46.788", "Si -9.887 4.837 48.430", "Si -6.607 2.473 47.599", "Si -8.439 2.322 50.634", "Ir -10.416 5.779 52.315", "Ir -8.973 3.278 52.874", "Si -9.889 4.866 54.527", "Si -8.025 4.971 51.467", "Si -6.598 2.500 53.711"], "doped": ["Si -1.924 3.335 8.009", "Si 0.001 4.446 8.769", "Si -0.002 4.451 11.123", "Si -9.626 5.563 11.910", "Si -9.628 5.567 14.266", "Si -7.703 0.011 15.051", "Si -7.705 0.015 17.408", "Si -3.849 0.001 8.009", "Si -1.924 1.112 8.769", "Si -1.926 1.117 11.123", "Si -0.002 2.229 11.909", "Si -0.004 2.233 14.266", "Si -9.628 3.345 15.051", "Si -9.630 3.349 17.408", "Si -9.623 3.335 8.009", "Si -7.699 4.446 8.769", "Si -7.701 4.451 11.123", "Si -5.776 5.563 11.910", "Si -5.778 5.567 14.266", "Si -3.854 0.011 15.051", "Si -3.855 0.015 17.408", "Si 0.001 0.001 8.009", "Si -9.623 1.112 8.769", "Si -9.626 1.117 11.123", "Si -7.701 2.229 11.909", "Si -7.703 2.233 14.266", "Si -5.778 3.344 15.051", "Si -5.780 3.349 17.408", "Si -5.774 3.335 8.009", "Si -3.849 4.446 8.769", "Si -3.851 4.451 11.123", "Si -1.927 5.563 11.909", "Si -1.929 5.567 14.266", "Si -0.004 0.011 15.051", "Si -0.006 0.015 17.408", "Si -7.698 0.001 8.009", "Si -5.774 1.112 8.769", "Si -5.776 1.117 11.123", "Si -3.852 2.229 11.909", "Si -3.853 2.233 14.266", "Si -1.929 3.345 15.051", "Si -1.931 3.349 17.408", "H -1.924 3.335 6.514", "H -3.849 0.001 6.514", "H -9.623 3.335 6.514", "H 0.001 0.001 6.514", "H -5.774 3.335 6.514", "H -7.699 0.001 6.514", "Si -5.780 1.127 18.194", "Si -5.782 1.131 20.551", "Si -3.858 2.243 21.336", "Si -3.859 2.248 23.693", "Si -1.935 3.359 24.480", "Si -1.937 3.364 26.838", "Si -11.560 4.471 27.626", "Si -11.563 4.472 29.986", "Si -9.639 5.593 30.763", "Si -7.705 4.461 18.193", "Si -7.707 4.465 20.550", "Si -5.782 5.576 21.336", "Si -5.784 5.580 23.693", "Si -3.859 0.025 24.475", "Si -3.861 0.029 26.831", "Si -1.939 1.141 27.619", "Si -1.943 1.145 29.975", "Si -0.016 2.242 30.765", "Si -1.931 1.127 18.194", "Si -1.933 1.131 20.551", "Si -0.008 2.243 21.337", "Si -0.010 2.247 23.695", "Si -9.634 3.359 24.478", "Si -9.636 3.363 26.835", "Si -7.712 4.476 27.619", "Si -7.715 4.479 29.975", "Si -5.795 5.578 30.782", "Si -3.856 4.461 18.193", "Si -3.857 4.465 20.550", "Si -1.933 5.576 21.335", "Si -1.934 5.581 23.692", "Si -0.010 6.691 24.480", "Si -0.013 6.694 26.837", "Si -9.636 1.139 27.616", "Si -9.638 1.143 29.971", "Si -7.709 2.253 30.746", "Si -9.630 1.127 18.194", "Si -9.632 1.132 20.551", "Si -7.707 2.243 21.336", "Si -7.708 2.248 23.693", "Si -5.784 3.358 24.482", "Si -5.786 3.361 26.841", "Si -3.862 4.479 27.622", "Si -3.865 4.485 29.979", "Si -1.935 5.593 30.765", "Si -0.006 4.460 18.194", "Si -0.007 4.465 20.551", "Si -9.632 5.577 21.336", "Si -9.633 5.581 23.693", "Si -7.708 0.025 24.477", "Si -7.710 0.029 26.834", "Si -5.784 1.136 27.626", "Si -5.783 1.135 29.985", "Si -3.864 2.267 30.761", "Si -9.642 5.602 33.122", "Si -7.715 0.052 33.904", "Si -7.698 6.697 36.264", "Si -5.764 1.085 37.227", "Si -5.408 0.459 39.594", "Si -0.026 2.240 33.124", "Si -9.639 3.364 33.843", "Si -9.623 3.385 36.178", "Si -7.739 4.479 37.091", "Si -7.921 4.816 39.406", "Si -5.796 5.569 33.149", "Si -3.875 0.058 33.861", "Si -3.868 0.074 36.192", "Si -1.965 1.171 37.090", "Si -2.183 1.467 39.410", "Si -7.703 2.259 33.096", "Si -5.800 3.338 33.962", "Si -5.806 3.330 36.344", "Si -3.865 4.521 36.919", "Si -4.042 4.743 39.209", "Si -1.943 5.594 33.122", "Si -0.020 6.683 33.947", "Si -0.027 6.666 36.331", "P -9.648 1.181 36.889", "Si -9.768 1.381 39.152", "Si -3.866 2.280 33.115", "Si -1.929 3.379 33.913", "Si -1.905 3.380 36.269", "Si -11.500 4.402 37.188", "Si -11.207 3.808 39.527", "Ir -4.385 2.521 40.193", "Ir -1.631 0.764 43.065", "Ir -0.276 4.898 43.621", "Ir -3.313 6.512 40.691", "Si -4.016 1.504 42.435", "Si -0.811 5.833 41.284", "Si -2.617 5.769 44.571", "Si -2.226 1.691 45.386", "Ir -1.935 3.895 40.163", "Ir -10.396 2.385 43.205", "Ir -9.048 6.454 43.753", "Ir -0.139 1.639 40.572", "Si -1.160 3.121 42.313", "Si -9.505 0.827 41.709", "Si -11.337 0.676 44.612", "Si -10.942 3.347 45.384", "Ir -7.705 0.593 40.185", "Ir -4.606 5.748 43.265", "Ir -3.037 3.297 43.762", "Ir -5.950 5.003 40.677", "Si -6.993 6.427 42.448", "Si -3.730 4.223 41.728", "Si -5.609 4.023 44.554", "Si -5.148 6.671 45.438", "Ir -10.135 5.832 40.108", "Ir -7.562 3.973 43.076", "Ir -6.031 1.547 43.648", "Ir -9.083 3.154 40.593", "Si -9.854 4.748 42.307", "Si -6.574 2.449 41.354", "Si -8.437 2.322 44.591", "Si -8.057 4.928 45.386", "Ir -4.669 2.457 46.190", "Ir -1.716 0.755 49.292", "Ir -0.269 4.915 49.860", "Ir -3.151 0.006 46.774", "Si -4.118 1.550 48.416", "Si -0.807 5.849 47.657", "Si -2.646 5.676 50.632", "Ir -4.642 2.445 52.315", "Ir -3.198 6.612 52.874", "Si -4.115 1.532 54.527", "Si -2.264 1.659 51.475", "Si -0.824 5.834 53.711", "Ir -1.685 4.176 46.213", "Ir -10.406 2.384 49.285", "Ir -8.939 6.554 49.837", "Ir -0.294 1.621 46.792", "Si -1.218 3.223 48.425", "Si -9.479 0.792 47.615", "Si -11.313 0.665 50.653", "Ir -1.754 4.112 52.315", "Ir -0.311 1.612 52.874", "Si -1.227 3.199 54.527", "Si -10.915 3.310 51.475", "Si -9.485 0.833 53.711", "Ir -7.536 0.753 46.194", "Ir -4.595 5.738 49.254", "Ir -3.164 3.242 49.820", "Ir -6.130 4.926 46.769", "Si -6.994 6.507 48.423", "Si -3.686 4.165 47.569", "Si -5.534 4.003 50.615", "Ir -7.529 0.778 52.315", "Ir -6.085 4.945 52.874", "Si -7.002 6.533 54.527", "Si -5.140 6.641 51.459", "Si -3.711 4.167 53.711", "Ir -10.444 5.742 46.223", "Ir -7.513 4.038 49.279", "Ir -6.063 1.548 49.823", "Ir -9.001 3.234 46.787", "Si -9.883 4.843 48.433", "Si -6.601 2.469 47.599", "Si -8.437 2.323 50.637", "Ir -10.416 5.779 52.315", "Ir -8.972 3.278 52.874", "Si -9.889 4.866 54.527", "Si -8.023 4.970 51.468", "Si -6.598 2.500 53.711"]}, "notes_on_the_results": {"warnings": ["On some of the other sites r²SCAN's Fermi level reaches a band edge, which limits their shifts.", "In r²SCAN a site about halfway to the interior of Si differs from the like site there by −0.12 eV, so that reference depends on its depth or its neighbours."]}, "run_times": ["r²SCAN relaxation in our DFT code, 33 runs (212 to 213 atoms): 242 to 530 s each on 16 vCPUs (AMD EPYC).", "search of the dopant's sites with the learned potential PET-MAD (212 atoms): 1,064 s on 16 vCPUs (AMD EPYC).", "r²SCAN single point in our DFT code, 27 runs (2 to 212 atoms): 3 to 619 s each on 16 vCPUs (AMD EPYC).", "HSE06 single point in our DFT code, 6 runs (212 atoms): 241 to 364 s each on 32 vCPUs (AMD EPYC).", "HSE06 single point in our DFT code, 6 runs (212 atoms): 207 to 292 s each on 16 vCPUs (AMD EPYC).", "r²SCAN relaxation in our DFT code, 4 runs (424 atoms): 498 to 620 s each on 32 vCPUs (AMD EPYC).", "r²SCAN single point in our DFT code, 4 runs (424 atoms): 275 to 638 s each on 32 vCPUs (AMD EPYC).", "r²SCAN band edges of a bulk crystal in our DFT code, 2 runs (2 atoms): 5 s each on 16 vCPUs (AMD EPYC).", "HSE06 band edges of a bulk crystal in our DFT code (2 atoms): 7 s on 16 vCPUs (AMD EPYC)."]}